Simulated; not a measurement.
{"formula": "RbSrIrCl6", "space_group": "P312", "property": "spin–orbit splittings at the band edges", "method": {"name": "r²SCAN with spin–orbit coupling", "program": "dft", "known_error": "In our tests on 11 semiconductors with no atom heavier than tellurium, r²SCAN's split-off energies were typically 5% under the measured ones (in Carrier and Wei, arXiv:cond-mat/0403409), while its gaps are usually too narrow, and its spin splittings have had only one test against measurement (Sakano et al., arXiv:1205.3005)."}, "notes": ["The bands, and so the gap, were made self-consistent with spin–orbit coupling, with no atom moved.", "Coordinates of k are in the reciprocal axes of the conventional cell.", "The remaining notes are on the crystal's structure and ground state.", "In our tests on compounds of Rh, Ir, Pd, Pt or Au with oxygen or a halogen, the gap in r²SCAN+rVV10 was typically 30 to 50% narrower than HSE06's, which may itself be too wide.", "With spin–orbit coupling a gap in r²SCAN+rVV10 is usually too narrow, so it needn't be nearer the real one than the gap without."], "values": {"r²SCAN_gap_without_the_coupling_eV": 2.55, "r²SCAN_gap_with_the_coupling_eV": 2.36, "valence_top_at": "near k = (0.67, −0.33, 0.23)", "conduction_bottom_at": "near k = (0.67, −0.33, 0.23)", "valence_split_off_energy_eV": 0.6, "valence_spin_splitting_meV": 5, "conduction_spin_splitting_meV": 4}, "structure": {"cell": {"a": 6.862, "c": 6.883}, "sites": [["Rb", "1a", 0, 0, 0], ["Sr", "1d", "1/3", "2/3", 0.5], ["Ir", "1f", "2/3", "1/3", 0.5], ["Cl", "6l", 0.3905, 0.0562, 0.7049]], "relaxed_in": "r²SCAN+rVV10", "starting_structure": "a calculated one from the Alexandria database"}, "ground_state": {"method": "r²SCAN+rVV10", "program": "dft", "energy_above_hull_meV_per_atom": 84, "magnetic_order": "none"}, "notes_on_the_results": {"notes": ["Without the coupling, the valence edge at L has three levels within 282 meV. With it, the second pair of levels there lies 525 meV lower than the first, and the third 736 meV lower. That fits one threefold level which the crystal field has split, with a split-off energy of 598 meV, though the levels' orbitals weren't examined. The coupling has the reverse of its sign in p orbitals, so papers often give this energy a minus sign.", "Without the coupling, the conduction edge isn't a threefold level that lies clear of the other bands, so it gets no split-off energy.", "Spins at the valence edge: the band's two branches lie 5.3 meV apart. The edge is a valley away from the k-points at which time reversal makes them meet, so it has no linear coefficient.", "Spins at the conduction edge: the band's two branches lie 4.5 meV apart. The edge is a valley away from the k-points at which time reversal makes them meet, so it has no linear coefficient. Of such points the band comes nearest to the edge at L, 17 meV higher, near which its branches part by 2αk, with α of 0.05 eV Å along [0 2 −1], under 0.05 along [2 1 0], and next to nothing at right angles to both."]}, "run_times": {"this_property": ["r²SCAN single point, 2 runs (9 atoms): 12 s (4×4×4 k-mesh) and 19 s (150 k-points) on 4 vCPUs (Intel Xeon).", "r²SCAN single point with band energies, 2 runs (9 atoms, 4×4×4 k-mesh): 19 s (bands at 19 k-points) and 25 s (bands at 36 k-points) on 4 vCPUs (Intel Xeon).", "r²SCAN+SOC single point with band energies (9 atoms, 4×4×4 k-mesh, with a search for the band edges over many further k-points): 40 s on 16 vCPUs (Intel Xeon).", "Together these used 16 vCPU-minutes."]}}